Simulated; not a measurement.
{"formula": "YBi3Te6", "space_group": "P2_1/m", "property": "Bader charges", "method": {"name": "r²SCAN+rVV10, with Bader's analysis of the density", "program": "our DFT code", "known_error": "In our tests on over 100 crystals, our DFT code's and VASP's mean charges of an element differed by 0.01 e in the median, and by about 0.3 e at most, in perchlorates, where our DFT code's match a calculation with all the electrons."}, "notes": ["Sites are numbered by element in the order of the structure's list, and are given only where an element's atoms differ by 0.05 e or more.", "A Bader charge is not an oxidation state: in a salt it's usually smaller, and in an alloy it also counts how the atoms share the space.", "Our own script averages the atoms' charges, and gives any maximum of the density on a bond between two like atoms of a non-metal or metalloid to those atoms.", "The values leave out spin–orbit coupling.", "The remaining notes are on the crystal's structure and ground state.", "Without spin–orbit coupling, the gap in r²SCAN+rVV10 of a compound of Pb, Bi or Po can be far wider than the real one, as it is in PbTe and Bi₂Te₃.", "With spin–orbit coupling a gap in r²SCAN+rVV10 is usually too narrow, so it needn't be nearer the real one than the gap without."], "structure": {"cell": {"a": 13.049, "b": 4.325, "c": 13.009, "beta": 109.9}, "sites": [["Y", "2e", 0.1917, 0.25, 0.042], ["Bi", "2e", 0.3407, 0.25, 0.4443], ["Bi", "2e", 0.599, 0.25, 0.1459], ["Bi", "2e", 0.9645, 0.25, 0.6958], ["Te", "2e", 0.1218, 0.25, 0.4776], ["Te", "2e", 0.2359, 0.25, 0.8075], ["Te", "2e", 0.5668, 0.25, 0.3891], ["Te", "2e", 0.6109, 0.25, 0.9208], ["Te", "2e", 0.7658, 0.25, 0.758], ["Te", "2e", 0.9691, 0.25, 0.1015]], "relaxed_in": "r²SCAN+rVV10", "starting_structure": "a calculated one from the Alexandria database"}, "values": {"mean_charges_e": {"Y": 1.84, "Bi": 0.79, "Te": -0.7}, "charges_of_unlike_sites_e": {"Te1": -0.48, "Te2": -0.61, "Te3": -0.54, "Te4": -0.82, "Te5": -0.77, "Te6": -0.99}, "mean_basin_volumes_Å3": {"Y": 17.0, "Bi": 27.5, "Te": 40.9}}, "ground_state": {"method": "r²SCAN+rVV10", "program": "our DFT code", "energy_above_hull_meV_per_atom": 45, "magnetic_order": "none"}, "run_times": {"this_property": ["Our DFT code, r²SCAN+rVV10 single point with Bader charges (20 atoms, 56 k-points): 23 s on 16 vCPUs (AMD EPYC)."]}}